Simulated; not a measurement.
{"formula": "TiCu2Zn3", "space_group": "P4/mmm", "property": "orbital make-up of the electronic states", "method": {"name": "r²SCAN, with Löwdin's projections of the states", "program": "our DFT code", "known_error": "In our tests on 61 crystals, our DFT code and VASP agreed within 0.05 eV on a centre and 1 point on a share nine times in ten, but another choice of orbitals often changes a share by 10 to 60% of itself, and typically moves a centre by 0.1 eV, or by 0.3 for an early metal's d and 0.7 for a metal's p."}, "notes": ["Our DFT code projects the states on free atoms' orbitals, made orthogonal by Löwdin's method, and our own script averages over energy, so counts and shares are approximate.", "A shell's centre is the mean energy of the middle 80% of its filled states, over all its element's atoms, and its marks are the means around their 10% and 90% points. Its count includes its share of the bonds, so a formally empty shell has one too.", "In our tests against measurement (in arXiv:1505.05245 and arXiv:2007.11150), r²SCAN put the d states of Zn and Cd 1.6 to 3.2 eV too high.", "Energies are from the Fermi level, and states are counted down to −12 eV, or −17 for Ti 3d and Zn 3d. A shell may have gaps between its marks, so its centre is a mean and needn't be a level. Weight in a distant band can pull a mark far out, and the centre too.", "Densities of states are of both spins, and are converged to about 5%, except beside narrow peaks and in dips. Those at the Fermi level are averaged over about 0.1 eV, so beside a steep edge they take in its tail.", "The remaining notes are on the crystal's structure and ground state.", "r²SCAN can give a metal moments that are too large, or that the real one lacks, and can choose the wrong order."], "caution": "Some of these results are doubtful; see the notes after them.", "structure": {"cell": {"a": 2.839, "c": 9.987}, "sites": [["Ti", "1a", 0, 0, 0], ["Cu", "2g", 0, 0, 0.3451], ["Zn", "1d", 0.5, 0.5, 0.5], ["Zn", "2h", 0.5, 0.5, 0.1913]], "relaxed_in": "r²SCAN", "starting_structure": "a calculated one from the Alexandria database"}, "values": {"filled_shells": {"Ti 3d": {"electrons_per_atom": 3.2, "centre_eV": -1.57, "lower_mark_eV": -4.3, "upper_mark_eV": -0.4}, "Cu 3d": {"electrons_per_atom": 9.8, "centre_eV": -3.36, "lower_mark_eV": -4.6, "upper_mark_eV": -2.6}, "Zn 3d": {"electrons_per_atom": 10.0, "centre_eV": -7.57, "lower_mark_eV": -8.0, "upper_mark_eV": -7.1}}, "states_at_the_fermi_level_per_eV_per_atom": 0.32, "mean_states_per_eV_per_atom_in_ranges_from_the_fermi_level": {"−1.5 to 0 eV": 0.45, "−0.3 to 0 eV": 0.33, "0 to 0.3 eV": 0.34, "0 to 1.5 eV": 0.36}, "shares_at_the_fermi_level_percent": {"Ti 3d": 43, "Cu 3d": 7, "Zn 3d": 1, "the rest": 49}, "states_at_the_fermi_level_per_eV_per_atom_of_its_element": {"Ti 3d": 0.82, "Cu 3d": 0.069, "Zn 3d": 0.009}}, "ground_state": {"method": "r²SCAN", "program": "our DFT code", "energy_above_hull_meV_per_atom": 22, "magnetic_order": "antiferromagnetic", "kind_of_order_is_decided_in_this_method": false}, "notes_on_the_results": {"notes": ["Within 1.5 eV of the Fermi level the density of states, per eV and atom and averaged over about 0.1 eV, is highest (0.58) at −1.45 eV. Within 1.5 eV of the Fermi level it is lowest (0.26) at +1.35 eV.", "The rest of the states lies in shells that aren't named, such as most elements' outer s, or in no orbital, as between the atoms. At the Fermi level it is so large that the named shells are a poor description. Most metals' empty p shells aren't projected on, so their neighbours' counts and shares take in part of that weight.", "The remaining notes are on the crystal's structure and ground state.", "The magnetic order is undecided, since the lowest states are too close to rank with confidence."]}, "run_times": {"this_property": ["Our DFT code, r²SCAN single point with density of states (12 atoms, 432 k-points, 2,116-point k-mesh for the density of states, spin-polarised): 39 s on 16 vCPUs (AMD EPYC)."]}}